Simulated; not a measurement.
{"film": "hydrogenated amorphous silicon carbonitride (SiCN:H) with 21% H", "guest": "Re", "method": "Plane-wave PAW DFT in our DFT code, at Γ, in fixed periodic cells with one added atom of the guest. Many starts were proposed by a learned potential, and r²SCAN found every structure here, with a cutoff of 330 eV, coarse grids and a held total spin. Energies are single points at those structures, with a free spin and the program's search for lower electronic states, in r²SCAN, r²SCAN+rVV10 and PBEsol at 570 eV, and in HSE06 and DD-PBE0 at 510 eV. (The cutoffs are smooth, and the program's warnings quote their upper ends, 10% higher.) Another method may prefer another site, spin or path than r²SCAN's. DD-PBE0 is PBE0 with 1/ε∞ of exact exchange, here 0.23. A full shell with a wide gap was tested for a magnetic state only in r²SCAN. There is no spin–orbit coupling, and no thermal or zero-point term. A cell's highest filled and lowest empty Kohn–Sham levels are given where they lie at the guest, shifted for its images, which can put them outside the gap.", "cells": "The film is modelled by 5 periodic cells, with no surface, which were chosen from 12 for a low energy and a wide gap. Each was built from chosen groups, with no dangling bond, by Wooten, Winer and Weaire's bond switching on our own rough springs, at a chosen 2.35 g/cm³, so its chemistry is assumed, and a deposited film has more defects. The learned potential PET-MAD-S 1.6 then relaxed each, with or without a brief anneal, and kept whichever of 60 or more local disturbances lowered it, and r²SCAN+rVV10 relaxed it to zero stress. This record uses 2 of them. Once relaxed, the first has one twofold N.", "check_against_measurements": "We found no measured energy of solution or charge level to check these against. Ten ions' bonds in silica, two silicate glasses and As₂Se₃ were a mean of 3.7% from those in X-ray absorption, and mostly too long, which missed our mark of 3%. The measured ions have compensating charges nearby, which these lack, and six are in a glass of another composition.", "known_errors": "Cells scatter by a median 0.14 eV, and in 10 trials another seed's first search moved the stablest energy by a mean of 0.15 eV (each about 6% of a typical one), and at worst by 0.65 eV. In cells four times as large, 9 energies at charge +1 moved by a mean of 0.02 eV (about 1%), 16 at +2 by 0.10 eV (2%), and 10 at higher charges by 0.25 eV (5%), and at worst by 0.53 eV. About a tenth of charged sites have a potential that is centred away from the guest, and can be further off. VASP's r²SCAN, at the same structures, differed from 21 energies of solution by a mean of 0.04 eV (1.5%). A search twice as hard found a site over 0.1 eV lower for 16 of 81 charges, and ended that much higher for 3. Real films have rarer and deeper sites, and other defects, than a few small cells do, and their density may differ.", "film_alone": {"atoms_in_a_cell": {"Si": 46, "N": 32, "C": 26, "H": 28}, "density_g_per_cm3": 2.51, "r²SCAN_permittivity_at_Γ_as_a_median_of_three_cells": {"static": 7.48, "optical": 4.29}, "gap_at_Γ_eV": {"r²SCAN": 3.16, "r²SCAN+rVV10": 3.14, "PBEsol": 2.68, "HSE06": 3.91, "DD-PBE0": 4.5}, "flaws_summed_over_these_cells": {"N with 2 bonds": 1, "C with 5 bonds": 1, "Si with 5 bonds": 1, "N with 4 bonds": 1}}, "definitions": "An energy of solution is that of moving one atom from its own crystal (hcp Re, relaxed in each semilocal method on a dense mesh), or from the vacuum, to the lowest site found in a cell. Any electrons go to or from the middle of that method's gap. A real contact sets another Fermi level, and each eV higher adds the charge × 1 eV, so a negative energy needn't mean that the metal dissolves. A charge is the whole cell's, and needn't be the guest's oxidation state. Its images are corrected by Kumagai and Oba's scheme. Charges from 0 to +4 were tried. A learned potential relaxed over 100 starts in a cell, in its voids and its bonds, and at each charge r²SCAN relaxed the lowest few and some others. The guest replaces no atom, so a slow reaction with the film could end lower. A charge has values only if r²SCAN leaves no loose electron, hole or spin in the film in at least half of the cells, though the film's own bonds may take up or give a pair of electrons. A level under 0 or over the gap lies in a band. Two of the film's atoms count as bonded up to 0.33 Å over their covalent radii's sum, unless both are Si, Ge, B or P and they share two or more N, O or C neighbours. A bond is listed as broken or made only if their distance also changes by over 0.5 Å, and a metal's contacts with metals, Si or Ge aren't listed.", "stablest_charge_at_mid-gap": {"r²SCAN": "0", "r²SCAN+rVV10": "0", "PBEsol": "0", "HSE06": "0", "DD-PBE0": "0"}, "references'_moments_μB": {"the_free_atom": 5.0}, "mean_charge_levels_over_the_valence_edge_eV": {"r²SCAN": {"+4/+3": -0.67, "+3/+2": -0.34, "+2/+1": -0.07, "+1/0": 0.84}, "r²SCAN+rVV10": {"+4/+3": -0.68, "+3/+2": -0.32, "+2/+1": -0.06, "+1/0": 0.79}, "PBEsol": {"+4/+3": -0.89, "+3/+2": -0.33, "+2/+1": -0.1, "+1/0": 0.6}, "HSE06": {"+4/+3": -0.25, "+3/+2": 0.22, "+2/+1": 0.38, "+1/0": 1.49}, "DD-PBE0": {"+4/+3": 0.03, "+3/+2": 0.52, "+2/+1": 0.68, "+1/0": 1.76}}, "methods_agree_on": {"the_stablest_charge": true, "the_sign_from_its_crystal": true, "the_sign_from_the_free_atom": true}, "by_charge": {"+2": {"mean_from_its_crystal_eV": {"r²SCAN": 3.71, "r²SCAN+rVV10": 3.71, "PBEsol": 3.65}, "mean_from_the_free_atom_eV": {"r²SCAN": -3.79, "r²SCAN+rVV10": -4.25, "PBEsol": -5.14, "HSE06": -3.43, "DD-PBE0": -3.47}, "r²SCAN_lowest_sites": {"cell 1": {"charge_correction_in_that_eV": 0.89, "film's_bonds_changed": {"broken": {"Si–N": 3, "Si–C": 3}, "made": {"Si–C": 1, "Si–N": 3}}, "neighbours_Å": "N 1.77, N 2.02, H 2.08, C 2.10, Si 2.42, Si 2.62", "guest's_Bader_charge_e": 0.94, "cell's_moment_μB": 1.0, "guest's_Hirshfeld_moment_μB": 0.54, "highest_filled_level": {"over_the_film's_valence_edge_eV": -0.65, "share_on_the_guest": 0.29}, "lowest_empty_level": {"over_the_film's_valence_edge_eV": 0.37, "share_on_the_guest": 0.41}}, "cell 2": {"from_its_crystal_eV": 4.2, "charge_correction_in_that_eV": 0.82, "film's_bonds_changed": {"broken": {"Si–N": 2, "Si–C": 1}}, "neighbours_Å": "H 1.87, N 2.02, N 2.09, N 2.23, Si 2.39, C 2.41, Si 2.47", "guest's_Bader_charge_e": 0.79, "cell's_moment_μB": 1.0, "guest's_Hirshfeld_moment_μB": 0.73, "lowest_empty_level": {"over_the_film's_valence_edge_eV": -0.23, "share_on_the_guest": 0.51}}}}, "+3": {"mean_from_its_crystal_eV": {"r²SCAN": 5.63, "r²SCAN+rVV10": 5.59, "PBEsol": 5.32}, "mean_from_the_free_atom_eV": {"r²SCAN": -1.87, "r²SCAN+rVV10": -2.37, "PBEsol": -3.46, "HSE06": -1.7, "DD-PBE0": -1.74}, "r²SCAN_lowest_sites": {"cell 1": {"charge_correction_in_that_eV": 1.83, "film's_bonds_changed": {"broken": {"Si–N": 2, "Si–C": 2}, "made": {"Si–C": 1, "Si–N": 2}}, "neighbours_Å": "N 1.84, N 1.94, H 2.02, C 2.04, Si 2.45", "guest's_Bader_charge_e": 1.07, "cell's_moment_μB": 0, "highest_filled_level": {"over_the_film's_valence_edge_eV": -1.29, "share_on_the_guest": 0.5}, "lowest_empty_level": {"over_the_film's_valence_edge_eV": -0.14, "share_on_the_guest": 0.5}}, "cell 2": {"from_its_crystal_eV": 6.07, "charge_correction_in_that_eV": 1.73, "film's_bonds_changed": {"broken": {"Si–C": 3}, "made": {"Si–N": 1}}, "neighbours_Å": "C 1.74, H 1.87, N 2.03, N 2.30, Si 2.34, Si 2.41, N 2.73", "guest's_Bader_charge_e": 0.66, "cell's_moment_μB": 0, "lowest_empty_level": {"over_the_film's_valence_edge_eV": 0.32, "share_on_the_guest": 0.3}}}}, "+4": {"mean_from_its_crystal_eV": {"r²SCAN": 7.88, "r²SCAN+rVV10": 7.84, "PBEsol": 7.55}, "mean_from_the_free_atom_eV": {"r²SCAN": 0.37, "r²SCAN+rVV10": -0.12, "PBEsol": -1.23, "HSE06": 0.51, "DD-PBE0": 0.48}, "r²SCAN_lowest_sites": {"cell 1": {"charge_correction_in_that_eV": 3.2, "film's_bonds_changed": {"broken": {"Si–N": 2, "Si–C": 6}, "made": {"Si–C": 2, "Si–Si": 1, "Si–N": 4}}, "neighbours_Å": "C 1.84, C 2.05, C 2.09, N 2.53, Si 2.62", "guest's_Bader_charge_e": 1.2, "cell's_moment_μB": 1.0, "guest's_Hirshfeld_moment_μB": 0.85, "highest_filled_level": {"over_the_film's_valence_edge_eV": -1.9, "share_on_the_guest": 0.44}, "lowest_empty_level": {"over_the_film's_valence_edge_eV": -0.33, "share_on_the_guest": 0.54}}, "cell 2": {"from_its_crystal_eV": 9.03, "charge_correction_in_that_eV": 3.11, "film's_bonds_changed": {"broken": {"Si–C": 2}, "made": {"Si–N": 1}}, "neighbours_Å": "C 1.76, H 1.84, N 2.04, N 2.26, Si 2.37, Si 2.49, N 2.58", "guest's_Bader_charge_e": 0.81, "cell's_moment_μB": 1.0, "guest's_Hirshfeld_moment_μB": 0.46, "lowest_empty_level": {"over_the_film's_valence_edge_eV": -1.42, "share_on_the_guest": 0.31}}}}}, "doubts": ["Some of these results are doubtful; see the notes after them."], "notes_on_the_results": {"doubts": ["No lower charge than the stablest was tried.", "At charge 0 in cell 1, the guest binds to or undoes a flaw of the cell's own (C with 5 bonds, N with 2 bonds), which may hold some of the charge, and may be rarer in a real film.", "At charge 0 in cell 1, a site that was lower only by the film's own settling was passed over.", "At charge 0 in cell 1, the film ends 0.50 eV lower in r²SCAN once the guest is taken out again, and that gain isn't counted.", "At charge 0 in cell 2, the guest binds to or undoes a flaw of the cell's own (N with 4 bonds, Si with 5 bonds), which may hold some of the charge, and may be rarer in a real film.", "At charge +1 in cell 1, the guest binds to or undoes a flaw of the cell's own (C with 5 bonds, N with 2 bonds), which may hold some of the charge, and may be rarer in a real film.", "At charge +1 in cell 1, a site that was lower only by the film's own settling was passed over.", "At charge +1 in cell 1, the film ends 0.74 eV lower in r²SCAN once the guest is taken out again, and that gain isn't counted.", "At charge +1 in cell 2, the guest binds to or undoes a flaw of the cell's own (N with 4 bonds, Si with 5 bonds), which may hold some of the charge, and may be rarer in a real film.", "At charge +2 in cell 1, the guest binds to or undoes a flaw of the cell's own (C with 5 bonds, N with 2 bonds), which may hold some of the charge, and may be rarer in a real film.", "At charge +2 in cell 1, the film ends 0.76 eV lower in r²SCAN once the guest is taken out again, and that gain isn't counted.", "At charge +2 in cell 2, the guest binds to or undoes a flaw of the cell's own (N with 4 bonds, Si with 5 bonds), which may hold some of the charge, and may be rarer in a real film.", "At charge +3 in cell 1, the guest binds to or undoes a flaw of the cell's own (N with 2 bonds), which may hold some of the charge, and may be rarer in a real film.", "At charge +3 in cell 1, the film ends 0.92 eV lower in r²SCAN once the guest is taken out again, and that gain isn't counted.", "At charge +3 in cell 2, the guest binds to or undoes a flaw of the cell's own (N with 4 bonds, Si with 5 bonds), which may hold some of the charge, and may be rarer in a real film.", "At charge +4 in cell 1, the guest binds to or undoes a flaw of the cell's own (N with 2 bonds), which may hold some of the charge, and may be rarer in a real film.", "At charge +4 in cell 2, the guest binds to or undoes a flaw of the cell's own (N with 4 bonds, Si with 5 bonds), which may hold some of the charge, and may be rarer in a real film.", "At charge +4, the cells' sites rank quite differently in PBEsol than in r²SCAN, so the mean there is probably too high, and its levels unsure."]}, "run_times": ["the guest's starting places, by geometry alone, 2 runs: 11 to 14 s each on 4 vCPUs (AMD EPYC 9755).", "relaxations with a learned potential, and not DFT, 20 runs (133 atoms): 5 to 30 s each on one shared H100.", "relaxations at each charge, in r²SCAN at the searches' cutoff, in our DFT code, 2 runs (133 atoms): 315 to 317 s each on one H100.", "single points in r²SCAN, then r²SCAN+rVV10, then PBEsol, with the search for lower states, in our DFT code, 12 runs (132 to 133 atoms): 62 to 1,303 s each on 8 vCPUs (AMD EPYC, AMD EPYC 9755).", "single points in HSE06, then DD-PBE0, with the search for lower states, in our DFT code, 2 runs (132 atoms): 12 s each on one H200.", "relaxations at each charge, in r²SCAN at the searches' cutoff, in our DFT code (133 atoms): 1,958 s on 4 vCPUs (AMD EPYC 9755).", "relaxations of the film with the guest taken out, in r²SCAN at the searches' cutoff, in our DFT code, 5 runs (132 atoms): 133 to 846 s each on 4 vCPUs (AMD EPYC 9755).", "single points in r²SCAN, with the search for lower states, in our DFT code, 5 runs (132 atoms): 55 to 231 s each on 8 vCPUs (AMD EPYC 9755).", "single points in HSE06, then DD-PBE0, with the search for lower states, in our DFT code (133 atoms): 429 s on 16 vCPUs (AMD EPYC).", "single points in HSE06, then DD-PBE0, with the search for lower states, in our DFT code, 9 runs (133 atoms): 25 to 52 s each on one H100.", "the free atom in r²SCAN, in our DFT code (1 atoms): 25 s on 8 vCPUs (AMD EPYC).", "the free atom in r²SCAN+rVV10, in our DFT code (1 atoms): 38 s on 8 vCPUs (AMD EPYC).", "the free atom in PBEsol, in our DFT code (1 atoms): 18 s on 8 vCPUs (AMD EPYC).", "the free atom in HSE06, in our DFT code (1 atoms): 29 s on 8 vCPUs (AMD EPYC).", "the free atom in DD-PBE0, in our DFT code (1 atoms): 44 s on 8 vCPUs (AMD EPYC 9755).", "the guest's own crystal, relaxed in r²SCAN, in our DFT code (2 atoms): 18 s on 8 vCPUs (AMD EPYC).", "the guest's own crystal, relaxed in r²SCAN+rVV10, in our DFT code (2 atoms): 19 s on 8 vCPUs (AMD EPYC).", "the guest's own crystal, relaxed in PBEsol, in our DFT code (2 atoms): 13 s on 8 vCPUs (AMD EPYC)."]}